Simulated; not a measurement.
{"material": "amorphous SiO₂/largely crystalline HfO₂ with an oxide layer of 75% Li and 25% Al", "family": "dipole layers between amorphous silica and largely crystalline hafnia", "design": {"dopant": "Al", "codopant": "Li", "share": 75}, "added_cations_1e14_per_cm2": {"Al": 1.81, "Li": 5.44}, "method": "Learned potentials made this structure. NEP89 quenched the two films, and PET-MAD relaxed them, and then, with every mass set to 25 u, melted the middle of the stack at 5000 K, held it at 3200 K for 4.5 ps, cooled it to 1400 K in 9 ps and then to 100 K, and relaxed it. r²SCAN at 500 eV (PAW, Γ point, dipole correction) then relaxed it for up to 12 steps, towards 0.12 eV/Å. Atoms tagged 0 stayed where the potentials put them, and those tagged 2 moved as one body. The undoped stacks' and crystalline oxides' values were calculated beforehand in the DFT code, with the same PAW files. A threshold shift is the vacuum step of a blank, which is the same stack with a layer of HfO₂, less this stack's.", "check_against_measurements": "This method missed its check: for six elements, differences between mean shifts were 0.32 V off, where 0.25 was allowed and predicting no change gives 0.44. That supports a large change's direction, and not its size. The other quantities are unchecked. Measured with Al alone, in other stacks: +40 mV for each 10¹⁴/cm² (Suarez-Segovia et al., IEEE Electron Device Letters), and +0.12 V for 0.56 nm of its oxide (Zheng et al., IEEE Transactions on Electron Devices, 2022). No measured shift was compared for Li.", "limits": "There is no silicon channel, gate metal or fixed charge, and the layer was put at the interface by hand. The potentials have no explicit long-range electrostatics. PET-MAD's energies favour large dipoles more than r²SCAN's do, so it probably exaggerates differences between layers. The slab's free faces can set its gap. The melt's height is fixed by an assumed volume for each oxide, which the added thickness mostly repeats.", "note": "This is one small glass. Its step scatters from glass to glass by 0.6 to 1.2 V, depending on the layer, so only the mean of many is a prediction. A state's shares are as the DFT code divides it among the atoms, and another division would give other shares.", "zero_of_the_shifts": "The blank only adds HfO₂ to HfO₂, which should shift nothing, yet its vacuum step lies 0.26 ± 0.05 V from that of the stack with no layer, for an unknown cause. So the zero of these shifts is unsure by about that much, and those from the blank were mostly more negative than the measured ones.", "threshold_shift_of_all_cells_V": {"mean": -0.633, "standard_error": 0.081, "cells": 126, "mean_from_the_stack_with_no_layer": -0.372}, "r2SCAN": {"vacuum_step_hafnia_less_silica_eV": -2.154, "slab_gap_eV": 3.31, "highest_filled_state_shares": {"Si": 0.03, "O": 0.93, "Hf": 0.01, "Li": 0.02, "Al": 0.0}, "lowest_empty_state_shares": {"Si": 0.0, "O": 0.45, "Hf": 0.54, "Li": 0.0, "Al": 0.0}, "threshold_shift_V": 0.313, "largest_force_left_eV_per_angstrom": 0.097, "dopants": {"Al": {"effective_coordination_number": 3.9, "oxygen_bond_angstrom": 1.783, "share_of_its_oxygens_on_Si": 0.38, "share_of_its_oxygens_on_Hf": 0.75}, "Li": {"effective_coordination_number": 3.38, "oxygen_bond_angstrom": 1.999, "share_of_its_oxygens_on_Si": 0.7, "share_of_its_oxygens_on_Hf": 0.7}}, "Si_O_Si_bridges": 39, "oxygens_on_one_Si": 19, "O_O_bonds": 0}, "structure_from_the_learned_potentials": {"cell_angstrom": [10.5, 10.5, 28.0], "elements": "Si O O O O Si Si O O O Si O Si O O Si Si O Si Si O O O O O O O Si O O Si O O O O O O O Si O Si Si O O Si O Si O O O O Si O O O O Si O O O Si O O Si O O Si O O Si Si Si O O O O Hf O O Hf Hf O O O O O Hf O O O O O Hf O O O Hf O O O O O O Hf O O Hf Hf Hf O O O O O Hf O O Hf Hf Hf O O Hf O O Hf O O O O Hf Hf O O Hf O Hf O Hf Hf O Hf Hf O Li Li Li Li Li O Al O Li O O O O Al", "tags": "11111010010010001101010101001101001111001001101010010010000111100101101111211121121112111212112221221111212212122111111222222121212211222212222211111111111111", "positions_angstrom": [[9.198, 4.49, 11.743], [7.594, 9.974, 15.102], [4.049, 7.851, 11.875], [1.552, 9.7, 12.48], [0.207, 4.396, 12.388], [1.683, 9.349, 5.998], [9.115, 6.964, 9.672], [3.358, 4.165, 8.594], [4.925, 0.256, 5.755], [8.589, 8.403, 10.26], [9.61, 0.079, 6.182], [5.833, 0.377, 8.222], [3.121, 1.787, 11.378], [0.012, 7.313, 8.874], [5.95, 8.423, 5.426], [5.747, 9.278, 8.492], [7.768, 2.217, 10.06], [3.66, 3.18, 11.89], [7.364, 8.308, 6.27], [8.401, 9.776, 11.15], [2.105, 6.207, 7.841], [1.081, 6.891, 12.73], [8.967, 1.576, 6.004], [8.126, 4.721, 12.943], [4.511, 8.769, 7.547], [5.479, 8.731, 9.964], [7.072, 8.589, 7.853], [4.584, 9.181, 5.952], [9.816, 10.438, 11.543], [2.14, 4.02, 17.016], [1.116, 0.447, 8.303], [3.966, 0.524, 11.892], [8.209, 4.13, 6.694], [3.106, 8.949, 5.275], [0.695, 8.503, 14.812], [6.09, 6.309, 11.084], [7.651, 0.564, 10.466], [7.616, 9.292, 12.48], [8.014, 2.541, 6.926], [8.266, 6.064, 8.594], [1.487, 7.194, 14.324], [0.682, 6.831, 7.469], [0.907, 7.991, 6.391], [2.669, 5.045, 12.998], [6.797, 9.274, 13.901], [1.533, 2.036, 8.288], [9.601, 1.815, 15.32], [8.243, 2.182, 8.498], [1.68, 5.34, 10.444], [2.145, 10.183, 7.31], [6.48, 2.259, 6.518], [0.886, 0.108, 11.316], [10.131, 0.107, 7.74], [10.202, 5.732, 6.813], [6.319, 2.757, 10.34], [7.892, 6.78, 6.101], [8.597, 5.654, 7.045], [3.987, 2.076, 7.328], [8.492, 9.428, 5.862], [9.236, 5.927, 10.93], [3.828, 3.954, 13.377], [3.891, 6.473, 9.64], [8.881, 3.142, 10.882], [5.31, 1.259, 6.959], [0.48, 10.253, 5.304], [3.568, 1.77, 9.812], [3.064, 2.584, 8.526], [1.243, 10.269, 9.771], [5.373, 10.04, 13.838], [2.675, 5.5, 9.161], [4.91, 7.269, 10.646], [1.43, 5.452, 12.058], [3.243, 2.782, 14.395], [0.021, 0.891, 14.435], [2.012, 9.273, 20.912], [4.96, 7.343, 17.0], [6.922, 0.949, 16.332], [9.001, 1.158, 16.732], [9.01, 9.273, 20.91], [3.634, 9.39, 13.038], [1.835, 8.081, 18.991], [3.762, 8.946, 22.724], [3.659, 8.963, 19.016], [6.876, 5.488, 15.643], [0.567, 4.726, 19.065], [2.007, 1.3, 20.71], [6.972, 3.932, 14.403], [10.332, 7.272, 18.0], [3.868, 2.306, 18.073], [5.511, 4.021, 20.91], [0.24, 9.374, 19.199], [9.012, 4.025, 20.914], [8.92, 8.2, 19.045], [0.408, 2.14, 18.634], [3.761, 1.254, 22.664], [0.26, 6.506, 22.675], [3.763, 10.386, 21.194], [7.039, 4.794, 19.112], [7.261, 6.505, 22.67], [2.012, 4.024, 20.909], [5.471, 4.127, 13.142], [7.386, 9.589, 19.135], [4.145, 4.969, 14.976], [5.566, 3.335, 18.874], [0.264, 3.695, 22.723], [3.147, 7.546, 14.427], [5.511, 7.8, 22.3], [0.26, 10.388, 21.195], [0.584, 5.606, 17.183], [7.26, 3.695, 22.725], [3.743, 4.579, 19.269], [0.26, 8.948, 22.723], [9.009, 1.301, 20.713], [8.172, 2.298, 14.654], [5.625, 8.717, 18.349], [6.386, 7.686, 14.063], [5.641, 10.228, 17.167], [9.26, 2.882, 17.922], [4.955, 6.775, 15.161], [9.01, 7.801, 22.301], [9.012, 6.552, 20.716], [3.762, 6.504, 22.672], [5.51, 2.549, 22.3], [5.509, 1.3, 20.714], [0.261, 1.254, 22.666], [3.926, 3.346, 16.248], [7.259, 8.946, 22.724], [5.318, 4.444, 17.268], [5.509, 6.548, 20.716], [7.384, 7.275, 18.06], [9.011, 2.549, 22.299], [2.01, 7.802, 22.304], [10.3, 3.12, 15.987], [2.261, 6.695, 17.706], [0.261, 5.14, 21.201], [5.512, 9.271, 20.908], [3.762, 5.138, 21.199], [7.262, 1.253, 22.671], [2.067, 3.201, 18.871], [7.262, 5.136, 21.198], [2.01, 6.552, 20.719], [2.011, 2.549, 22.296], [7.262, 10.387, 21.197], [3.761, 3.695, 22.724], [5.775, 4.36, 11.133], [5.449, 1.08, 10.433], [7.255, 6.656, 12.441], [3.949, 5.881, 17.918], [4.258, 1.088, 14.448], [8.985, 4.842, 17.32], [7.322, 5.564, 17.462], [5.686, 2.334, 15.486], [1.038, 3.994, 14.63], [0.995, 5.903, 15.2], [7.173, 2.289, 18.038], [2.807, 10.401, 14.596], [1.51, 1.605, 11.549], [1.139, 10.092, 14.277]]}, "structure_after_r2SCAN": {"cell_angstrom": [10.5, 10.5, 28.0], "elements": "Si O O O O Si Si O O O Si O Si O O Si Si O Si Si O O O O O O O Si O O Si O O O O O O O Si O Si Si O O Si O Si O O O O Si O O O O Si O O O Si O O Si O O Si O O Si Si Si O O O O Hf O O Hf Hf O O O O O Hf O O O O O Hf O O O Hf O O O O O O Hf O O Hf Hf Hf O O O O O Hf O O Hf Hf Hf O O Hf O O Hf O O O O Hf Hf O O Hf O Hf O Hf Hf O Hf Hf O Li Li Li Li Li O Al O Li O O O O Al", "tags": "11111010010010001101010101001101001111001001101010010010000111100101101111211121121112111212112221221111212212122111111222222121212211222212222211111111111111", "positions_angstrom": [[9.262, 4.462, 11.739], [7.678, 9.882, 15.096], [4.104, 7.808, 11.878], [1.644, 9.636, 12.44], [0.273, 4.386, 12.39], [1.683, 9.349, 5.998], [9.124, 6.944, 9.671], [3.358, 4.165, 8.594], [4.925, 0.256, 5.755], [8.602, 8.381, 10.253], [9.61, 0.079, 6.182], [5.833, 0.377, 8.222], [3.156, 1.776, 11.378], [0.012, 7.313, 8.874], [5.95, 8.423, 5.426], [5.747, 9.278, 8.492], [7.814, 2.201, 10.066], [3.67, 3.19, 11.858], [7.364, 8.308, 6.27], [8.449, 9.752, 11.141], [2.105, 6.207, 7.841], [1.156, 6.88, 12.749], [8.967, 1.576, 6.004], [8.194, 4.655, 12.95], [4.511, 8.769, 7.547], [5.492, 8.717, 9.962], [7.072, 8.589, 7.853], [4.584, 9.181, 5.952], [9.873, 10.373, 11.563], [2.235, 3.986, 17.013], [1.116, 0.447, 8.303], [4.035, 0.546, 11.924], [8.209, 4.13, 6.694], [3.106, 8.949, 5.275], [0.827, 8.45, 14.839], [6.134, 6.285, 11.041], [7.723, 0.551, 10.466], [7.662, 9.257, 12.466], [8.014, 2.541, 6.926], [8.266, 6.064, 8.594], [1.62, 7.149, 14.33], [0.682, 6.831, 7.469], [0.907, 7.991, 6.391], [2.765, 5.074, 12.974], [6.873, 9.202, 13.891], [1.533, 2.036, 8.288], [9.657, 1.69, 15.189], [8.243, 2.182, 8.498], [1.686, 5.342, 10.443], [2.145, 10.183, 7.31], [6.48, 2.259, 6.518], [0.936, 0.066, 11.315], [10.131, 0.107, 7.74], [10.202, 5.732, 6.813], [6.365, 2.735, 10.359], [7.892, 6.78, 6.101], [8.597, 5.654, 7.045], [3.987, 2.076, 7.328], [8.492, 9.428, 5.862], [9.266, 5.903, 10.933], [3.897, 3.95, 13.345], [3.904, 6.459, 9.637], [8.953, 3.119, 10.871], [5.31, 1.259, 6.959], [0.48, 10.253, 5.304], [3.579, 1.751, 9.806], [3.064, 2.584, 8.526], [1.269, 10.26, 9.762], [5.452, 9.97, 13.831], [2.675, 5.5, 9.161], [4.944, 7.245, 10.624], [1.492, 5.447, 12.06], [3.26, 2.792, 14.356], [0.054, 0.772, 14.287], [2.241, 9.292, 20.899], [5.208, 7.318, 17.021], [7.02, 0.918, 16.26], [9.122, 1.039, 16.627], [9.24, 9.292, 20.898], [3.716, 9.36, 13.019], [2.074, 8.138, 18.967], [3.991, 8.966, 22.712], [3.908, 8.999, 19.041], [7.089, 5.374, 15.697], [0.862, 4.826, 19.111], [2.237, 1.319, 20.698], [7.024, 3.868, 14.391], [10.622, 7.33, 18.044], [3.994, 2.288, 18.086], [5.74, 4.04, 20.898], [0.479, 9.463, 19.192], [9.241, 4.044, 20.901], [9.18, 8.284, 19.016], [0.536, 2.214, 18.612], [3.99, 1.273, 22.652], [0.489, 6.525, 22.662], [3.992, 10.405, 21.181], [7.213, 4.836, 19.016], [7.49, 6.524, 22.657], [2.241, 4.044, 20.896], [5.546, 4.06, 13.094], [7.598, 9.627, 19.123], [4.285, 4.916, 14.943], [5.731, 3.387, 18.804], [0.493, 3.714, 22.711], [3.275, 7.513, 14.447], [5.74, 7.82, 22.288], [0.489, 10.407, 21.182], [0.86, 5.655, 17.223], [7.489, 3.714, 22.713], [3.952, 4.587, 19.267], [0.489, 8.968, 22.711], [9.238, 1.32, 20.701], [8.206, 2.199, 14.594], [5.85, 8.723, 18.345], [6.478, 7.606, 14.062], [5.775, 10.217, 17.169], [9.431, 2.82, 17.732], [5.061, 6.732, 15.188], [9.24, 7.82, 22.288], [9.241, 6.571, 20.704], [3.992, 6.524, 22.66], [5.74, 2.568, 22.287], [5.738, 1.319, 20.701], [0.49, 1.274, 22.654], [3.996, 3.271, 16.218], [7.488, 8.965, 22.712], [5.333, 4.393, 17.196], [5.738, 6.567, 20.704], [7.707, 7.319, 18.005], [9.24, 2.569, 22.287], [2.239, 7.821, 22.291], [10.378, 2.997, 15.828], [2.544, 6.74, 17.701], [0.491, 5.159, 21.188], [5.741, 9.29, 20.895], [3.991, 5.158, 21.186], [7.491, 1.273, 22.658], [2.234, 3.202, 18.889], [7.491, 5.156, 21.186], [2.239, 6.571, 20.707], [2.24, 2.569, 22.283], [7.492, 10.407, 21.184], [3.99, 3.715, 22.711], [5.808, 4.354, 11.088], [5.462, 1.098, 10.356], [7.304, 6.611, 12.402], [4.195, 5.867, 17.917], [4.344, 1.104, 14.312], [9.309, 4.839, 17.327], [7.683, 5.617, 17.427], [5.733, 2.264, 15.421], [1.155, 3.93, 14.613], [1.169, 5.855, 15.214], [7.329, 2.326, 17.887], [2.882, 10.373, 14.571], [1.551, 1.562, 11.573], [1.226, 10.021, 14.235]]}, "run_times": ["melt and quench of 2 cells with the learned potential PET-MAD, 64 runs (158 atoms): 1,994 to 8,509 s each on 4 vCPUs (AMD EPYC, Intel Xeon).", "r²SCAN relaxation, 126 runs (158 atoms): 89 to 1,089 s each on 16 vCPUs (AMD EPYC, Intel Xeon).", "HSE06 single point, 4 runs (158 atoms): 384 to 628 s each on 16 vCPUs (AMD EPYC, Intel Xeon)."]}